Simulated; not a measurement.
{"formula": "SrLaGa3O7", "space_group": "Cmm2", "property": "point defect", "of": {"defect": "Zr on La's site"}, "method": {"name": "DD-RSH-CAM supercell at one k-point, with the atoms held where r²SCAN left them after a search in PBEsol, and corrected for its size", "program": "VASP 6.6.1, with our DFT code for the band gap and the permittivities, and pydefect 0.10.1 for the correction", "known_error": "Seventeen donors' levels were 0.19 eV from measured ones on average, but the six deeper than 0.1 eV were 0.4 off and the worst 1.7."}, "notes": ["Charges from +1 to −1 were calculated, in a supercell of 48 atoms whose images lie 9.7 Å apart. There, at one mean-value k-point, away from Γ, VASP relaxed eleven defect structures with PBEsol, and then, with r²SCAN, the best at each charge that the defect held. A relaxation stops, often at its first step in the second functional, once it is predicted to gain under 4 meV more in the first or 8 meV in the second, and that gain is counted. One that runs out of steps may have up to 50 meV left. The size correction (after Kumagai and Oba) uses a static permittivity of 9.1 to 14.4 by axis.", "VASP then ran DD-RSH-CAM on four of the defect's structures and on the perfect cell, with the atoms held. Those are the states that were stable in r²SCAN or might become so, with any other spin that lay lowest in PBEsol but that neither of the two could hold, and the hybrid hasn't tested any other charge. The valence-band top is the perfect cell's highest level, moved by r²SCAN's step from its k-point to the true top, and the gap of 6.8 eV is DD-RSH-CAM's by our DFT code. DD-RSH-CAM's share of exact exchange falls from 100% at short range to 29% at long range, which is the inverse of the crystal's electronic permittivity, and is half way between at 0.3 Å.", "Only the nearest neighbours are listed, so longer bonds may be left out.", "In our tests on nine oxides of Zn, Cd or main-group metals, DD-RSH-CAM's gap was always wider than the measured one, by 0.7 eV on average. So this gap may be too wide, and levels may lie nearer one edge or both than is given.", "The remaining notes are on the crystal's structure and ground state.", "The gap in r²SCAN is typically 20 to 30% too narrow, by our tests."], "caution": "Some of these results are doubtful; see the notes after them.", "structure": {"cell": {"a": 11.395, "b": 11.372, "c": 5.336}, "sites": [["Sr", "4e", 0, 0.1616, 0], ["La", "4d", 0.3364, 0, 0.0173], ["Ga", "4c", 0.25, 0.25, 0.51], ["Ga", "4d", 0.144, 0, 0.4751], ["Ga", "4e", 0, 0.3565, 0.5426], ["O", "2a", 0, 0, 0.3273], ["O", "2b", 0, 0.5, 0.7067], ["O", "4d", 0.1485, 0, 0.8119], ["O", "4e", 0, 0.3683, 0.205], ["O", "8f", 0.1264, 0.2918, 0.7114], ["O", "8f", 0.2158, 0.1241, 0.305]], "relaxed_in": "r²SCAN", "starting_structure": "a calculated one from the Alexandria database"}, "values": {"host_band_gap_eV": 6.77, "stable_charges": [1, -1], "transition_levels": [{"charges": "+1/-1", "above_valence_band_eV": 5.84, "below_conduction_band_eV": 0.93}]}, "ground_state": {"method": "r²SCAN", "program": "our DFT code", "energy_above_hull_meV_per_atom": 0, "magnetic_order": "none"}, "notes_on_the_results": {"notes": ["As the Fermi level rises through the gap, the defect's charge goes from +1 to −1. (+1/−1) lies 5.84 eV above the valence-band top and 0.93 eV below the conduction-band bottom. It takes more than one electron at once (negative U), and there the charge 0 lies 0.52 eV higher.", "Counting from the valence-band top, the study from r²SCAN's energies, in HSE06's gap of 5.0 eV, has (+1/−1) at 4.30 eV. That puts (+1/−1) 0.74 eV below HSE06's conduction-band bottom.", "At a charge of +1, it has 6 O at 2.02 to 2.29 Å, where La had 8 O at 2.41 to 2.91 Å (of which 2 O are now 3.52 Å away), and lies 0.3 Å off the site. At a charge of −1, it has 6 O at 1.90 to 2.70 Å, where La had 8 O at 2.41 to 2.91 Å (of which 2 O are now 3.21 to 3.96 Å away), and lies 0.6 Å off the site, and one O atom has moved 1.0 Å off its site.", "At a charge of −1, DD-RSH-CAM leaves a force of 0.7 eV/Å, net of any in the perfect cell, on an atom, so that state might gain up to some tenths of an eV by relaxing.", "At a charge of −1 at least one starting structure didn't settle, or rearranged the whole cell, and is left out. Where Zr has a partly filled d or f shell, its levels are less sure, since its structures and spins come from semilocal functionals, and a hybrid too can misplace such a shell."]}, "run_times": {"this_property": ["Our DFT code, r²SCAN DFPT permittivity and Born charges with their ground state (24 atoms, 24 k-points, further k-points of its own for the field's response): 27 s on 16 vCPUs (AMD EPYC).", "Our DFT code, RPA@r²SCAN dielectric matrix at one q-point with its ground state (24 atoms, 2 k-points, 1,442 empty bands, 150 eV screening cutoff): 34 s on 16 vCPUs (AMD EPYC).", "Our DFT code, DD-RSH-CAM single point (24 atoms, 16 k-points): 78 s on 16 vCPUs (AMD EPYC).", "Our DFT code, DD-RSH-CAM's screened stand-in single point with band energies (24 atoms, 16 k-points, bands at 1 k-point): 73 s on 16 vCPUs (AMD EPYC).", "Our DFT code, r²SCAN single point (24 atoms, 24 k-points): 16 s on 4 vCPUs (AMD EPYC).", "Our DFT code, HSE06 single point with band energies (24 atoms, 16 k-points, bands at 1 k-point): 93 s on 16 vCPUs (AMD EPYC).", "Our DFT code, r²SCAN single point with band energies (24 atoms, 54 k-points, bands at 4 k-points): 26 s on 4 vCPUs (AMD EPYC).", "Our DFT code, r²SCAN DFPT Γ-point phonons, permittivity and Born charges with their ground state (24 atoms, 24 k-points, further k-points of its own for the field's response): 74 s on 16 vCPUs (AMD EPYC).", "pydefect, finite-size charge corrections, 20 runs: 1 to 3 s each on 4 vCPUs, summing to 40 s.", "Its runs, timed or not, include those on the perfect crystal, and the semilocal search for the defect's structures."]}}